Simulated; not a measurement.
{"property": "binding energies and charge levels of a defect pair", "host": "rutile SnO₂", "formula": "SnO2", "space_group": "P4_2/mnm", "defect": "F on a site of O next to a vacancy of Sn", "symbol": "F_O–v_Sn", "method": "The defects' values and the gaps are calculated by DFT, and not measured. The main ones are the hybrid HSE06's, with PBE0's and r²SCAN's beside them where those were obtained. The program is the DFT code (and for some runs version 0.2.0), a plane-wave PAW code, at 420 eV, with one mean-value k-point in each supercell. In every functional the cell is held at r²SCAN's lattice, and the host's sites and the distances between them are r²SCAN's. At each charge r²SCAN relaxed many starts in the small cell (sites, bonds made or broken, spins and random moves), and the best of those in the main cell. HSE06 then relaxed the best few at the charges that might be stable, with further starts where a carrier might settle on one atom. PBE0, whose gap is wider, relaxed HSE06's lowest states again. Charged cells have Kumagai and Oba's correction (Phys. Rev. B 89, 195205), by our own code, with the static permittivity. Band edges are the perfect crystal's in the same functional, a hybrid's from a coarse mesh plus r²SCAN's change to a fine one, and they aren't shifted to the measured gap. As a check of the size, r²SCAN's lowest structures were relaxed again in the large cell. There is no spin–orbit coupling, dispersion term or vibrational energy. Each run's spin is collinear and fixed. Open shells with no net spin were tried only on dangling bonds in a covalent crystal, or where some moments had turned over by themselves. Holes on separate anions were mostly tried only with parallel spins, so their net spin is undecided.", "known_error": "Against 60 measured levels of pairs, most of them in Si and none a deep one in an oxide, this method's HSE06 missed by 0.09 eV on average and by at most 0.42, so close levels or spins may be in the wrong order, and 14 of the 60 came out metastable or at or beyond a band's edge. Against 18 measured binding energies HSE06 missed by 0.21 eV on average and by at most 0.74, nearly always binding too strongly. Other functionals' values weren't checked against measurements. Levels in wide-gap oxides and nitrides are probably less sure, since they move with the share of exact exchange. The large cell moved about 95% of r²SCAN's levels and bindings by 0.09 eV or less, though it tends to move a layered host's further. Searching 61 defects again, with three times the random moves, found a lower state in HSE06 for 5 of them, by 0.2 to 0.5 eV, and at 7 of 183 stable charges.", "definitions": "The two parts are nearest neighbours of their kinds of site, and an interstitial lies beside its partner or on an atom beside it. A binding energy is the separate parts' energy less the pair's, so it's positive where they attract. At a fixed charge the parts share it in the cheapest way that their counted states allow, which may leave a hole (h⁺) or an electron (e⁻) to the crystal. At a given Fermi level each has its own stable charge, and electrons come and go at that level. A neutral defect is the lowest of its neutral state and its charged ones with their carriers given to the crystal, at the band's edge or self-trapped. Each charge has the lowest sites, shape and spin that were found for it, so a level may join states on unlike sites. Levels are thermodynamic. Stable charges, structures and unlabelled values are HSE06's. A level at or just beyond an edge is of a localised state, and may lie inside the real gap, above all where HSE06's is too narrow. Another functional's values are for the same charges, from its own valence band, and may lie outside its own gap. They're left out where no such state was obtained in it, or its lowest isn't counted. A state isn't counted if a carrier has over 30% of its weight spread on the far half of the atoms, so shallow, hydrogen-like levels are missing, and such a donor or acceptor shows as charged across the gap. Nor is one in which the host breaks down at an extreme charge, by joining its anions with more holes than the parts bring or by further atoms leaving their sites, though most that have a milder charge's shape do count, as do most pairs with v_O at +2. Such states weren't searched in full. A state's energy is its cell's less the perfect cell's, with its electrons exchanged at the valence band's top and no reservoir for its atoms. Its nearest atoms are in Å from its middle. An atom's moment is the spin in its share of the cell, which can be a neighbour's dangling bond's. A small v is a vacancy.", "notes_with_values_in_HSE06_unless_they_name_another_method": ["Some of these results are doubtful; see the notes after them."], "band_gap_eV": {"HSE06": 2.84, "PBE0": 3.55, "r2SCAN": 1.77}, "binding_energies": {"at_fixed_charge": [{"reaction": "F_O(+1) + v_Sn(0) + h⁺ → F_O–v_Sn(+2)", "doubt": "Undecided, since in HSE06 it would move by -1.6 eV with the rearranged states that aren't counted.", "binding_eV": {"HSE06": 2.46}}, {"reaction": "F_O(+1) + v_Sn(0) → F_O–v_Sn(+1)", "binding_eV": {"HSE06": 1.48, "PBE0": 1.47, "r2SCAN": 1.49, "r2SCAN_in_the_large_cell": 1.54}}, {"reaction": "F_O(+1) + v_Sn(-1) → F_O–v_Sn(0)", "binding_eV": {"HSE06": 1.86, "PBE0": 1.86, "r2SCAN": 1.84, "r2SCAN_in_the_large_cell": 1.89}}, {"reaction": "F_O(+1) + v_Sn(-3) → F_O–v_Sn(-2)", "binding_eV": {"HSE06": 2.49, "PBE0": 2.49, "r2SCAN": 2.42, "r2SCAN_in_the_large_cell": 2.42}}, {"reaction": "F_O(+1) + v_Sn(-4) → F_O–v_Sn(-3)", "binding_eV": {"HSE06": 2.77, "PBE0": 2.77, "r2SCAN": 2.77, "r2SCAN_in_the_large_cell": 2.75}}], "by_fermi_level_in_HSE06": [{"fermi_level": "the valence band's top", "reaction": "F_O(+1) + v_Sn(0) → F_O–v_Sn(+2) + e⁻", "doubt": "Undecided, since in HSE06 it would move by -2.4 eV with the rearranged states that aren't counted.", "binding_eV": {"HSE06": 2.46}}, {"fermi_level": "mid-gap", "reaction": "F_O(+1) + v_Sn(0) → F_O–v_Sn(+1)", "binding_eV": {"HSE06": 1.48}}, {"fermi_level": "the conduction band's bottom", "reaction": "F_O(+1) + v_Sn(-4) → F_O–v_Sn(-3)", "binding_eV": {"HSE06": 2.77}}], "between_neutral_defects_in_HSE06": {"binding_eV": {"HSE06": 2.78}, "with_their_carriers_in_the_crystal": ["F_O(+1)"]}, "further_apart_in_r2SCAN": {"charge": -3, "about": "Some pairings beyond nearest neighbours, on the nearest pair's kinds of site, each relaxed once at its spin, with no search. A negative energy means that it's bound more strongly.", "pairings": [{"sites_apart_Å": 3.61, "energy_above_the_nearest_pair_eV": {"r2SCAN": 1.4}}, {"sites_apart_Å": 3.81, "energy_above_the_nearest_pair_eV": {"r2SCAN": 1.45}}, {"sites_apart_Å": 4.26, "energy_above_the_nearest_pair_eV": {"r2SCAN": 1.64}}, {"sites_apart_Å": 4.26, "energy_above_the_nearest_pair_eV": {"r2SCAN": 1.67}}, {"sites_apart_Å": 4.67, "energy_above_the_nearest_pair_eV": {"r2SCAN": 1.29}}, {"sites_apart_Å": 4.83, "energy_above_the_nearest_pair_eV": {"r2SCAN": 1.52}}, {"sites_apart_Å": 4.83, "energy_above_the_nearest_pair_eV": {"r2SCAN": 1.57}}]}}, "stable_charges_in_HSE06": [2, 1, 0, -2, -3], "charge_transition_levels": [{"transition": "(+2/+1)", "above_valence_band_eV": {"HSE06": 0.99, "r2SCAN": 0.12}, "below_conduction_band_in_HSE06_eV": 1.85}, {"transition": "(+1/0)", "above_valence_band_eV": {"HSE06": 1.54, "PBE0": 1.92, "r2SCAN": 0.75, "r2SCAN_in_the_large_cell": 0.7}, "below_conduction_band_in_HSE06_eV": 1.3}, {"transition": "(0/-2)", "above_valence_band_eV": {"HSE06": 1.95, "PBE0": 2.34, "r2SCAN": 0.95, "r2SCAN_in_the_large_cell": 0.97}, "below_conduction_band_in_HSE06_eV": 0.89}, {"transition": "(-2/-3)", "above_valence_band_eV": {"HSE06": 2.17, "PBE0": 2.57, "r2SCAN": 1.32, "r2SCAN_in_the_large_cell": 1.33}, "below_conduction_band_in_HSE06_eV": 0.67}], "levels_of_metastable_charges_between": [{"transition": "(0/-1)", "above_valence_band_eV": {"HSE06": 2.19, "r2SCAN": 0.98}, "below_conduction_band_in_HSE06_eV": 0.65}, {"transition": "(-1/-2)", "above_valence_band_eV": {"HSE06": 1.71, "r2SCAN": 0.93}, "below_conduction_band_in_HSE06_eV": 1.13}], "parts_alone": {"F_O": {"stable_charges_in_HSE06": [1], "charge_transition_levels": []}, "v_Sn": {"stable_charges_in_HSE06": [0, -1, -3, -4], "charge_transition_levels": [{"transition": "(0/-1)", "above_valence_band_eV": {"HSE06": 1.92, "PBE0": 2.31, "r2SCAN": 1.1, "r2SCAN_in_the_large_cell": 1.05}, "below_conduction_band_in_HSE06_eV": 0.92}, {"transition": "(-1/-3)", "above_valence_band_eV": {"HSE06": 2.26, "PBE0": 2.65, "r2SCAN": 1.24, "r2SCAN_in_the_large_cell": 1.24}, "below_conduction_band_in_HSE06_eV": 0.58}, {"transition": "(-3/-4)", "above_valence_band_eV": {"HSE06": 2.45, "PBE0": 2.85, "r2SCAN": 1.67, "r2SCAN_in_the_large_cell": 1.66}, "below_conduction_band_in_HSE06_eV": 0.39}], "levels_of_metastable_charges_between": [{"transition": "(-1/-2)", "above_valence_band_eV": {"HSE06": 2.32, "PBE0": 2.7, "r2SCAN": 1.22, "r2SCAN_in_the_large_cell": 1.21}, "below_conduction_band_in_HSE06_eV": 0.52}, {"transition": "(-2/-3)", "above_valence_band_eV": {"HSE06": 2.21, "PBE0": 2.6, "r2SCAN": 1.27, "r2SCAN_in_the_large_cell": 1.27}, "below_conduction_band_in_HSE06_eV": 0.63}]}}, "states": [{"method": "HSE06", "charge": 2, "stable_for_fermi_levels_eV": [0.0, 0.99], "net_spin_μB": 3, "structure": "One O lies 0.98 Å from a 6-fold site of Sn, with 1 O at 1.21 Å. One F lies on a 3-fold site of O, with 2 Sn at 2.07 to 2.08 Å. A 3-fold site of O is empty, 1.73 Å from the O and 4.29 Å from the F. Those two atoms are 2.88 Å apart. Its largest moments, in μB, are 1.10 on O, 0.95 on O, 0.64 on O and 0.17 on O.", "energy_eV": {"HSE06": 5794.197}, "of_which_Kumagai_Oba_correction_eV": -0.041, "nearest_atoms": ["O -0.65 -0.07 0.20", "F 1.27 -0.92 -1.77", "O -0.97 -1.22 0.02", "Sn 0.24 0.14 -3.22", "Sn 2.75 -2.38 -1.62", "O -0.68 1.03 -1.75", "Sn -2.27 2.60 1.54", "Sn 0.49 -0.12 3.28", "O 1.26 -0.85 1.67", "O 3.61 -1.40 -3.21", "O 1.79 -3.25 -3.21", "O -1.14 3.27 3.10", "O -2.93 1.46 3.09", "O -2.98 1.48 0.01", "O -1.16 3.31 0.01", "O 1.69 1.55 -0.01", "O -1.16 -1.42 -3.22"], "next_state_found": {"method": "HSE06", "higher_by_eV": {"HSE06": 1.43}, "net_spin_μB": 5, "structure": "One F lies on a 3-fold site of O, with 2 Sn at 2.05 to 2.09 Å. A 6-fold site of Sn is empty, 2.22 Å from the F. Its largest moments, in μB, are 0.97 on O, 0.95 on O, 0.94 on O, 0.94 on O and 0.94 on O."}}, {"method": "HSE06", "charge": 1, "stable_for_fermi_levels_eV": [0.99, 1.54], "net_spin_μB": 2, "structure": "One O lies 0.97 Å from a 6-fold site of Sn, with 1 O at 1.22 Å. One F lies on a 3-fold site of O, with 2 Sn at 2.06 to 2.07 Å. A 3-fold site of O is empty, 1.78 Å from the O and 4.30 Å from the F. Those two atoms are 2.83 Å apart. Its largest moments, in μB, are 1.09 on O, 0.59 on O and 0.22 on O.", "energy_eV": {"HSE06": 5795.185}, "of_which_Kumagai_Oba_correction_eV": -0.164, "nearest_atoms": ["O -0.64 -0.06 0.16", "F 1.26 -0.94 -1.75", "O -1.01 -1.21 0.01", "Sn 0.25 0.14 -3.20", "Sn 2.75 -2.37 -1.60", "O -0.71 1.02 -1.74", "Sn -2.26 2.61 1.57", "Sn 0.50 -0.11 3.30", "O 1.22 -0.89 1.71", "O 1.79 -3.26 -3.19", "O 3.61 -1.39 -3.19", "O -2.92 1.47 3.11", "O -1.13 3.29 3.13", "O -2.97 1.50 0.04", "O -1.15 -1.41 -3.20", "O -1.16 3.33 0.03", "O 1.70 1.55 3.19"], "next_state_found": {"method": "HSE06", "higher_by_eV": {"HSE06": 0.06}, "net_spin_μB": 2, "structure": "One O lies between the sites, with 1 O at 1.24 Å. One F lies on a 3-fold site of O, with 2 Sn at 2.08 to 2.09 Å and 1 O at 2.54 Å. A 3-fold site of O is empty, 1.81 Å from the O and 2.94 Å from the F. A 6-fold site of Sn is empty, 1.03 Å from the O and 2.12 Å from the F. The two empty sites are 2.07 Å apart. Those two atoms are 2.99 Å apart. Its largest moments, in μB, are 1.03 on O, 0.50 on O and 0.38 on O."}}, {"method": "HSE06", "charge": 0, "stable_for_fermi_levels_eV": [1.54, 1.95], "net_spin_μB": 1, "structure": "One O lies between the sites, with 1 O at 1.29 Å and 1 Sn at 2.39 Å. One F lies on a 3-fold site of O, with 2 Sn at 2.06 to 2.08 Å. A 6-fold site of Sn is empty, 1.74 Å from the O and 2.23 Å from the F. A 3-fold site of O is empty, 1.32 Å from the O and 3.00 Å from the F. The two empty sites are 2.06 Å apart. Those two atoms are 3.57 Å apart. Its largest moments, in μB, are 0.60 on O and 0.35 on O.", "energy_eV": {"HSE06": 5796.727}, "of_which_Kumagai_Oba_correction_eV": 0, "nearest_atoms": ["O 0.34 1.01 -1.00", "F -0.30 -1.45 1.50", "O 1.30 0.67 -1.80", "Sn -1.72 -2.94 1.34", "Sn 0.81 -0.43 2.93", "O 2.22 -2.01 -0.25", "Sn -1.67 1.87 -1.98", "O 1.62 0.52 1.46", "O -0.30 -1.46 -1.97", "Sn -1.74 1.97 1.49", "O -2.44 2.65 -0.26", "O -0.25 3.34 -1.86", "O 2.21 2.88 -0.24", "O -0.77 0.95 -3.54", "O -2.61 -1.98 2.93", "O -0.75 -3.82 2.93", "O -0.77 0.95 2.95", "O -3.06 0.42 1.34", "O -3.05 0.39 -1.84", "O -0.20 3.28 1.34"], "next_state_found": {"method": "HSE06", "higher_by_eV": {"HSE06": 0.14}, "net_spin_μB": 1, "structure": "One O lies between the sites, with 1 O at 1.30 Å and 1 Sn at 2.40 Å. One F lies on a 3-fold site of O, with 2 Sn at 2.08 to 2.09 Å and 1 O at 2.53 Å. A 3-fold site of O is empty, 1.33 Å from the O and 4.18 Å from the F. A 6-fold site of Sn is empty, 1.72 Å from the O and 2.13 Å from the F. The two empty sites are 2.06 Å apart. Those two atoms are 3.61 Å apart. Its largest moments, in μB, are 0.61 on O and 0.34 on O."}}, {"method": "HSE06", "charge": -1, "stable_for_fermi_levels_eV": null, "net_spin_μB": 2, "structure": "One F lies on a 3-fold site of O, with 2 Sn at 2.05 to 2.07 Å. A 6-fold site of Sn is empty, 2.26 Å from the F. Its largest moments, in μB, are 0.94 on O and 0.93 on O.", "energy_eV": {"HSE06": 5798.916}, "of_which_Kumagai_Oba_correction_eV": 0.477}, {"method": "HSE06", "charge": -2, "stable_for_fermi_levels_eV": [1.95, 2.17], "net_spin_μB": 1, "structure": "One F lies on a 3-fold site of O, with 2 Sn at 2.05 to 2.07 Å. A 6-fold site of Sn is empty, 2.26 Å from the F. Its largest moments, in μB, are 0.92 on O.", "energy_eV": {"HSE06": 5800.626}, "of_which_Kumagai_Oba_correction_eV": 1.237, "nearest_atoms": ["F 0.50 0.50 0.89", "Sn 1.94 1.93 0.71", "Sn -0.58 -0.58 2.29", "O -2.03 0.98 -0.90", "O 1.04 -1.98 -0.88", "O -1.47 -1.48 0.83", "O 0.47 0.50 -2.60", "O -1.34 -1.65 -2.66", "O 0.98 2.82 2.30", "O 2.83 0.98 2.30", "O -1.93 0.98 2.31", "O 0.97 -1.93 2.32"], "next_state_found": {"method": "HSE06", "higher_by_eV": {"HSE06": 0.04}, "net_spin_μB": 1, "structure": "One F lies on a 3-fold site of O, with 2 Sn at 2.04 to 2.08 Å. A 6-fold site of Sn is empty, 2.26 Å from the F. Its largest moments, in μB, are 0.93 on O."}}, {"method": "HSE06", "charge": -3, "stable_for_fermi_levels_eV": [2.17, 2.84], "net_spin_μB": 0, "structure": "One F lies on a 3-fold site of O, with 2 Sn at 2.04 to 2.08 Å. A 6-fold site of Sn is empty, 2.27 Å from the F.", "energy_eV": {"HSE06": 5802.796}, "of_which_Kumagai_Oba_correction_eV": 2.29, "nearest_atoms": ["F 0.50 0.49 0.89", "Sn 1.94 1.93 0.70", "Sn -0.59 -0.58 2.30", "O -1.99 1.04 -0.88", "O 1.03 -1.99 -0.88", "O -1.47 -1.46 0.84", "O 0.50 0.49 -2.63", "O -1.50 -1.48 -2.63", "O 2.82 0.97 2.29", "O 0.98 2.82 2.29", "O -1.93 0.99 2.32", "O 0.97 -1.94 2.32"], "next_state_found": {"method": "HSE06", "higher_by_eV": {"HSE06": 0.24}, "net_spin_μB": 0, "structure": "One F lies on a 3-fold site of O, with 2 Sn at 2.07 Å and 1 O at 2.51 Å. A 6-fold site of Sn is empty, 2.13 Å from the F."}}], "search": {"charges_tried": [-5, -4, -3, -2, -1, 0, 1, 2, 3], "r2SCAN_relaxations_in_the_small_cell": 592, "r2SCAN_relaxations_in_the_main_cell": 55, "HSE06_relaxations": 43}, "host_crystal": {"lattice": "relaxed in r²SCAN", "primitive_cell_Å": ["0.0000 0.0000 3.2003", "4.7600 0.0000 0.0000", "0.0000 4.7600 0.0000"], "atoms_Å": ["Sn 0.0000 0.0000 0.0000", "Sn 2.3800 2.3800 1.6002", "O 1.4560 1.4560 0.0000", "O 3.3040 3.3040 0.0000", "O 0.9240 3.8361 1.6002", "O 3.8361 0.9240 1.6002"], "static_permittivity_in_r2SCAN_xx_yy_zz": [11.9, 11.9, 9.6], "supercells": {"small": {"atoms": 72, "nearest_image_Å": 9.6}, "main": {"atoms": 120, "nearest_image_Å": 12.4, "matrix": [[-2, 2, -1], [2, -1, -2], [-2, -2, 1]], "k_point": [0.188, -0.23, 0.25]}, "large": {"atoms": 288, "nearest_image_Å": 16.5}}}, "notes_on_the_results": {"notes_with_values_in_HSE06_unless_they_name_another_method": ["F_O–v_Sn(+2) is metastable: in r²SCAN the same atoms are 0.20 eV lower as another defect, which isn't counted and wasn't itself searched. There: One O lies 0.81 Å from a 6-fold site of Sn, with 2 O at 1.36 to 1.42 Å. One F lies on a 3-fold site of O, with 2 Sn at 2.09 to 2.10 Å and 1 O at 2.56 Å. A 3-fold site of O is empty, 2.23 Å from the O and 2.92 Å from the F. Those two atoms are 2.72 Å apart. Its largest moments, in μB, are 0.35 on O, 0.33 on O and 0.18 on O.", "F_O–v_Sn(+2) has more of the host's atoms off their sites than at -3, so its further carriers may be held by the rearranged host as much as by the defect.", "F_O–v_Sn(+2) wasn't searched in full, and its shape wasn't carried to further charges.", "F_O–v_Sn(+1) has more of the host's atoms off their sites than at -3, so its further carriers may be held by the rearranged host as much as by the defect.", "F_O–v_Sn(0) has more of the host's atoms off their sites than at -3, so its further carriers may be held by the rearranged host as much as by the defect.", "In r²SCAN, at some Fermi levels, the atoms of F_O–v_Sn are lower as another defect of charge +2, which isn't counted. There: One O lies 0.81 Å from a 6-fold site of Sn, with 2 O at 1.36 to 1.42 Å. One F lies on a 3-fold site of O, with 2 Sn at 2.09 to 2.10 Å and 1 O at 2.56 Å. A 3-fold site of O is empty, 2.23 Å from the O and 2.92 Å from the F. Those two atoms are 2.72 Å apart. Its largest moments, in μB, are 0.35 on O, 0.33 on O and 0.18 on O.", "F_O–v_Sn(+3) has a state in which atoms of the host have joined or left their sites to take the further holes, which isn't counted. It would lie under the less positive charges for a Fermi level below 0.16 eV.", "v_Sn(0) is metastable: in r²SCAN the same atoms are 0.17 eV lower as another defect, which isn't counted and wasn't itself searched. There: One O lies 0.90 Å from a 6-fold site of Sn, with 2 O at 1.40 to 1.51 Å. A 3-fold site of O is empty, 2.01 Å from the O.", "v_Sn(0) has another spin within 0.1 eV, so its spin is undecided.", "v_Sn(0) has more of the host's atoms off their sites than at -4, so its further carriers may be held by the rearranged host as much as by the defect.", "v_Sn(-1) has more of the host's atoms off their sites than at -4, so its further carriers may be held by the rearranged host as much as by the defect.", "v_Sn(-4) has a charge correction of 3.7 eV, so its energy is less sure.", "In r²SCAN, at some Fermi levels, the atoms of v_Sn are lower as another defect of charge +1, which isn't counted. There: One O lies 0.80 Å from a 6-fold site of Sn, with 2 O at 1.38 to 1.40 Å. A 3-fold site of O is empty, 2.23 Å from the O. Its largest moments, in μB, are 0.35 on O, 0.34 on O and 0.16 on O.", "v_Sn(+1) has a state in which atoms of the host have joined or left their sites to take the further holes, which isn't counted. It would lie under the less positive charges for a Fermi level below 1.63 eV.", "v_Sn(+2) has a state in which atoms of the host have joined or left their sites to take the further holes, which isn't counted. It would lie under the less positive charges for a Fermi level below 1.31 eV."]}, "run_times": ["search of many r²SCAN relaxations, four at a time, in the small cell, 15 runs (71 to 72 atoms): 299 to 4,205 s each on 16 vCPUs (AMD EPYC).", "r²SCAN relaxation, in the main cell, 63 runs: 39 to 567 s each on 8 vCPUs (AMD EPYC).", "HSE06 band edges, in the primitive cell (6 atoms): 9 s on 32 vCPUs (AMD EPYC).", "r²SCAN band edges, in the primitive cell, 2 runs (6 atoms): 8 s each on 32 vCPUs (AMD EPYC).", "HSE06 relaxation, in the main cell, 44 runs: 5 to 24 s each on one H100.", "r²SCAN relaxation, in the large cell, 5 runs: 4 to 11 s each on one H100.", "PBE0 relaxation, in the main cell, 5 runs: 5 to 14 s each on one H100.", "PBE0 band edges, in the primitive cell (6 atoms): 8 s on 32 vCPUs (AMD EPYC)."]}